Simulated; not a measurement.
{"formula": "Ir3Ge", "space_group": "I4/mcm", "property": "surface energy and work function", "of": {"face": "(1 1 0)", "termination": "half a plane of Ir2Ge2, with Ir at 1.40 Å beneath it as cut"}, "method": {"name": "r²SCAN on a slab", "program": "dft", "known_error": "In our r²SCAN tests, work functions were 0.2 eV too low on average and up to 0.7 (37 faces of 16 crystals), and five elements' mean surface energies within 21% of measurement; compounds' are untested."}, "notes": ["The surface stress is rough: in our test on one face of a metal, it went from 0.8 to 1.9 N/m with the mesh and the thickness.", "The cut leaves half of one plane on each side, and a face that ends in a whole plane can have very different values.", "The cut breaks 39.3 Ir–Ge (2.48 to 3.11 Å) and 32.7 Ir–Ir (2.72 to 2.81 Å) bonds per nm², for the two new faces together.", "The slab is bare and stoichiometric. A learned potential (PET-OMat) chose its cut and starting positions, from which r²SCAN relaxed it. A reconstruction may have been missed, and no other thickness was tried.", "The values leave out spin–orbit coupling."], "structure": {"cell": {"a": 5.283, "c": 8.183}, "sites": [["Ir", "4a", 0, 0, 0.25], ["Ir", "8h", 0.1873, 0.6873, 0], ["Ge", "4b", 0, 0.5, 0.25]], "relaxed_in": "r²SCAN", "starting_structure": "a calculated one from the Open Quantum Materials Database", "slab": {"atoms": 24, "thickness_A": 11.2, "surface_cell": {"a": 5.54, "b": 5.54, "gamma": 95.2}}}, "values": {"surface_energy_J_per_m2": 2.69, "work_function_eV": 4.81, "tensile_surface_stress_averaged_over_directions_N_per_m": 3.5, "outer_atoms_move_out_from_slab_middle_A": {"Ir": -0.28, "Ge": -0.21}}, "ground_state": {"method": "r²SCAN", "program": "dft", "energy_above_hull_meV_per_atom": 71, "magnetic_order": "none"}, "notes_on_the_results": {"notes": ["Another cut of this face gives 2.76 J/m², as the mean of its two sides.", "Another cut of this face gives 2.62 J/m²."]}, "run_times": {"this_property": ["The learned potential PET-OMat, first guess at the structure, which DFT may not use (8 atoms): 10 s on 4 vCPUs (AMD EPYC).", "The learned potential PET-OMat, screening and relaxations of candidate slabs, 3 runs (at most 112 atoms): from 31 s (1 face) to 3.2 min (12 faces) on 16 vCPUs (AMD EPYC), summing to 4.7 min.", "r²SCAN relaxation in a fixed cell, 5 runs (24 atoms, 49 k-points, cell with vacuum): from 33 s to 62 s (both of those: 5 steps) on 16 vCPUs, summing to 3.9 min.", "r²SCAN single point, 4 runs: from 55 s (8 atoms, 1,650 k-points) to 3.2 min (24 atoms, 110 k-points, cell with vacuum) on 4 vCPUs, summing to 6.5 min.", "r²SCAN single point, 4 runs (24 atoms, cell with vacuum): from 24 s (121 k-points) to 59 s (100 k-points) on 16 vCPUs, summing to 2.4 min.", "Together these used 3.4 vCPU-hours.", "These runs were for 5 cuts of its faces together."]}}